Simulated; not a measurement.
{"material": "amorphous Pr₀.₇Ga₀.₃O₁.₅ on Ge", "family": "amorphous insulators on silicon, germanium and other cubic channels", "design": {"channel": "Ge", "host": "Pr", "guest": "Ga", "share": 0.3, "nitrogen": 0}, "what": "one periodic stack of amorphous Pr₀.₇Ga₀.₃O₁.₅ and Ge(001), with two interfaces", "formula": "Ga15Pr35Ge88O91", "method": "A stack is periodic, with two abrupt interfaces on Ge(001), and has no native oxide, interlayer, hydrogen or fixed charge. The insulator has just enough extra anions to take the electrons of the faces' cut bonds. The insulator was melted and quenched between the faces by the learned potential PET-MAD, with every mass set to 25 u, under restraints that keep the channel whole, its back bonds free of anions, the anions apart and the film unpolarised. Then r²SCAN relaxed it for up to about eight steps at one k-point, with the channel's inner planes held, and lined up the two sides by the potentials at their atoms. The insulator's edges are medians over 6 cells of the glass alone, which PET-MAD quenched and r²SCAN relaxed. They are from PBE0 with 1/ε∞ of exact exchange, in one snapshot of PET-MAD's zero-point and 300 K vibrations. The channel's edges are HSE06's at r²SCAN's lattice, with the valence edge raised as spin–orbit coupling raises r²SCAN's. The code is our DFT code, but for the channel's lattice and spin–orbit shift and the glass's ε∞, which are VASP's.", "check_against_measurements": {"summary": "This method failed its check, against internal photoemission from one group on 12 channels and photoemission from seven groups on silicon. Between channels, a change in the insulator's conduction edge over the channel's valence edge was 0.68 eV off (root mean square), where 0.5 was allowed and predicting no change gives 0.70. A change of insulator was 0.69 eV off for electrons, against 0.64, and 0.87 for holes, against 0.92. Without silica, both were about twice as far off as predicting no change. Against internal photoemission, the conduction edges of insulators other than silica lay 0.5 eV too low on silicon, on average, and 0.5 eV too high on germanium. Barriers for holes were 0.7 eV too high on average, and Al₂O₃'s and HfO₂'s on silicon 0.9 to 2.3 eV too high. Nine of the alloy channels weren't compared, SiGe among them. The channel's gap, which the barrier for electrons subtracts, is unchecked, as are the density, the permittivity and the bonds.", "properties": {}}, "known_limit": "Where our DFT code holds a lanthanide's 4f shell in the core, it uses pslibrary's PAW files with an added f projector. That projector was set by agreement with VASP, so a repeat in VASP isn't wholly independent.", "caveats": ["The potential feels no long-range field, and it sets where the ions near the interface end up, and so the interface's dipole. Melting eight pairs again in r²SCAN moved their mean barriers by up to 0.7 eV, and the standard errors leave that out.", "A stack has a gap if r²SCAN gives it over 0.3 eV at its one k-point. The others are averaged in, and the mean is unsound if they are the majority.", "The learned potential treated Pr as La. DFT has Pr with its 4f shell in the core, so the edges leave out any 4f levels.", "By our own rule, a cell is partly crystallised if its cations' strongest Bragg peak is over half a perfect crystal's. Glassy ones have 0.15 to 0.4 of it, and some lie between.", "The hybrid's gaps of these glasses can miss those of real films by about 2 eV either way. Silica's is 9.9 eV against a measured 8.9 (Afanas'ev and Stesmans, 2000)."], "this_stack": {"electron_barrier_ev": 2.108, "hole_barrier_ev": 2.429, "r2scan_gap_at_one_k_point_ev": 0.904}, "mean_of_all_stacks": {"electron_barrier_ev": 2.487, "hole_barrier_ev": 2.048, "percent_with_a_gap": 80.0}, "partly_crystallised": false, "strongest_bragg_peak_of_the_cations": 0.256, "mean_atom_of_the_channel_faces": {"bonds_to_insulator_anions": 2.062, "bonds_to_insulator_cations": 0.0, "bonds_along_the_face": 0.0, "share_with_under_four_bonds": 0.0}, "largest_force_left_ev_angstrom": 0.157, "quench_ps": 13.8, "structure_from_learned_potential": {"lattice_angstrom": [[11.361, 0.0, 0.0], [0.0, 11.361, 0.0], [0.0, 0.0, 33.573]], "sites_fractional": [["Ge", 0.0283, 0.0263, 0.4207], ["Ge", 0.2369, 0.238, 0.4247], ["Ge", 0.976, 0.492, 0.4217], ["Ge", 0.28, 0.7562, 0.4234], ["Ge", 0.4744, 0.9846, 0.4311], ["Ge", 0.7758, 0.2681, 0.4228], ["Ge", 0.5358, 0.5181, 0.4219], ["Ge", 0.7468, 0.7336, 0.426], ["Ge", 0.1276, 0.3801, 0.3833], ["Ge", 0.3741, 0.1208, 0.3834], ["Ge", 0.1371, 0.8747, 0.3826], ["Ge", 0.392, 0.6268, 0.3802], ["Ge", 0.633, 0.372, 0.3801], ["Ge", 0.8855, 0.132, 0.3797], ["Ge", 0.6269, 0.8811, 0.3879], ["Ge", 0.8734, 0.6286, 0.3777], ["Ge", 0.0066, 0.2574, 0.3381], ["Ge", 0.2525, 0.001, 0.3386], ["Ge", 0.005, 0.7545, 0.3394], ["Ge", 0.2545, 0.5037, 0.3404], ["Ge", 0.4996, 0.2482, 0.3404], ["Ge", 0.7514, 0.002, 0.3416], ["Ge", 0.5094, 0.7587, 0.3394], ["Ge", 0.7502, 0.5003, 0.3371], ["Ge", 0.125, 0.125, 0.2961], ["Ge", 0.375, 0.375, 0.2961], ["Ge", 0.125, 0.625, 0.2961], ["Ge", 0.375, 0.875, 0.2961], ["Ge", 0.625, 0.125, 0.2961], ["Ge", 0.875, 0.375, 0.2961], ["Ge", 0.625, 0.625, 0.2961], ["Ge", 0.875, 0.875, 0.2961], ["Ge", 0.0, 0.0, 0.2538], ["Ge", 0.25, 0.25, 0.2538], ["Ge", 0.0, 0.5, 0.2538], ["Ge", 0.25, 0.75, 0.2538], ["Ge", 0.5, 0.0, 0.2538], ["Ge", 0.75, 0.25, 0.2538], ["Ge", 0.5, 0.5, 0.2538], ["Ge", 0.75, 0.75, 0.2538], ["Ge", 0.125, 0.375, 0.2115], ["Ge", 0.375, 0.125, 0.2115], ["Ge", 0.125, 0.875, 0.2115], ["Ge", 0.375, 0.625, 0.2115], ["Ge", 0.625, 0.375, 0.2115], ["Ge", 0.875, 0.125, 0.2115], ["Ge", 0.625, 0.875, 0.2115], ["Ge", 0.875, 0.625, 0.2115], ["Ge", 0.0, 0.25, 0.1692], ["Ge", 0.25, 0.0, 0.1692], ["Ge", 0.0, 0.75, 0.1692], ["Ge", 0.25, 0.5, 0.1692], ["Ge", 0.5, 0.25, 0.1692], ["Ge", 0.75, 0.0, 0.1692], ["Ge", 0.5, 0.75, 0.1692], ["Ge", 0.75, 0.5, 0.1692], ["Ge", 0.125, 0.125, 0.1269], ["Ge", 0.375, 0.375, 0.1269], ["Ge", 0.125, 0.625, 0.1269], ["Ge", 0.375, 0.875, 0.1269], ["Ge", 0.625, 0.125, 0.1269], ["Ge", 0.875, 0.375, 0.1269], ["Ge", 0.625, 0.625, 0.1269], ["Ge", 0.875, 0.875, 0.1269], ["Ge", 0.0071, 0.991, 0.0829], ["Ge", 0.2547, 0.2446, 0.0816], ["Ge", 0.0085, 0.4931, 0.0859], ["Ge", 0.2503, 0.749, 0.0821], ["Ge", 0.5043, 0.9972, 0.083], ["Ge", 0.7445, 0.2554, 0.0841], ["Ge", 0.505, 0.4984, 0.083], ["Ge", 0.7529, 0.7481, 0.0832], ["Ge", 0.1363, 0.3811, 0.0404], ["Ge", 0.3855, 0.1195, 0.0375], ["Ge", 0.1338, 0.8715, 0.0346], ["Ge", 0.3818, 0.624, 0.0413], ["Ge", 0.6301, 0.3825, 0.0362], ["Ge", 0.8729, 0.1225, 0.048], ["Ge", 0.6393, 0.8832, 0.0399], ["Ge", 0.8849, 0.6168, 0.0454], ["Ge", 0.995, 0.2481, 0.0085], ["Ge", 0.2884, 0.9746, 0.9889], ["Ge", 0.0049, 0.725, 0.9985], ["Ge", 0.2844, 0.4822, 0.9949], ["Ge", 0.5015, 0.2563, 0.994], ["Ge", 0.7383, 0.0391, 0.998], ["Ge", 0.5041, 0.7603, 0.0022], ["Ge", 0.8018, 0.4773, 0.9969], ["O", 0.7035, 0.0457, 0.8534], ["Ga", 0.1346, 0.949, 0.5634], ["O", 0.6846, 0.9261, 0.5404], ["Pr", 0.3072, 0.5106, 0.5061], ["O", 0.2779, 0.5646, 0.5881], ["O", 0.4889, 0.0438, 0.479], ["Ga", 0.6232, 0.718, 0.6476], ["Pr", 0.8253, 0.0511, 0.509], ["O", 0.191, 0.3196, 0.6122], ["O", 0.0736, 0.3895, 0.9168], ["O", 0.3459, 0.4255, 0.7673], ["O", 0.6816, 0.4354, 0.541], ["O", 0.304, 0.1168, 0.6557], ["O", 0.8134, 0.7527, 0.4728], ["O", 0.1218, 0.9605, 0.8264], ["O", 0.0874, 0.6267, 0.9673], ["Pr", 0.366, 0.194, 0.5916], ["O", 0.3911, 0.8518, 0.9752], ["Ga", 0.4603, 0.9835, 0.7774], ["Pr", 0.8462, 0.5359, 0.8285], ["O", 0.6195, 0.1318, 0.9821], ["Ga", 0.0421, 0.1019, 0.8378], ["Pr", 0.0563, 0.5295, 0.581], ["O", 0.2117, 0.8446, 0.5291], ["Pr", 0.5937, 0.0895, 0.9089], ["O", 0.3455, 0.3355, 0.9924], ["O", 0.0191, 0.4352, 0.7853], ["O", 0.9092, 0.7981, 0.9649], ["O", 0.8969, 0.4418, 0.6041], ["O", 0.1797, 0.6031, 0.8148], ["O", 0.7659, 0.0711, 0.6018], ["O", 0.9376, 0.6662, 0.7088], ["O", 0.4731, 0.0008, 0.592], ["O", 0.7968, 0.0233, 0.949], ["O", 0.3532, 0.4007, 0.8628], ["Ga", 0.2966, 0.4387, 0.623], ["O", 0.4701, 0.6537, 0.6447], ["Ga", 0.6243, 0.0349, 0.5763], ["Pr", 0.8185, 0.8096, 0.5809], ["Pr", 0.3803, 0.6044, 0.8009], ["O", 0.8175, 0.2608, 0.7493], ["Pr", 0.7465, 0.7343, 0.921], ["O", 0.2213, 0.6787, 0.4636], ["Pr", 0.2623, 0.7102, 0.6427], ["O", 0.601, 0.3863, 0.8153], ["Pr", 0.2934, 0.9887, 0.8643], ["O", 0.6947, 0.6355, 0.6877], ["O", 0.0286, 0.1659, 0.9658], ["Pr", 0.1574, 0.2631, 0.6821], ["Pr", 0.4545, 0.5124, 0.701], ["O", 0.9832, 0.1061, 0.8883], ["O", 0.5414, 0.5957, 0.7592], ["O", 0.3809, 0.8603, 0.4476], ["O", 0.4446, 0.6682, 0.5315], ["O", 0.8815, 0.3423, 0.9863], ["Pr", 0.4121, 0.8592, 0.5257], ["O", 0.9781, 0.9253, 0.5456], ["O", 0.1726, 0.2047, 0.8405], ["Ga", 0.5688, 0.8097, 0.8475], ["Ga", 0.7065, 0.2613, 0.7067], ["O", 0.404, 0.3599, 0.5418], ["Ga", 0.1963, 0.9813, 0.6598], ["O", 0.2954, 0.969, 0.7595], ["O", 0.4471, 0.8937, 0.8237], ["O", 0.1781, 0.896, 0.613], ["Ga", 0.9701, 0.3189, 0.7501], ["O", 0.0796, 0.1983, 0.7481], ["O", 0.6543, 0.6084, 0.4426], ["Pr", 0.1185, 0.4157, 0.8452], ["Pr", 0.7359, 0.2082, 0.8156], ["O", 0.5962, 0.3683, 0.7244], ["Pr", 0.5717, 0.4312, 0.885], ["Ga", 0.6339, 0.4649, 0.7673], ["Pr", 0.7736, 0.7433, 0.7464], ["O", 0.7792, 0.531, 0.7644], ["O", 0.1248, 0.8465, 0.6961], ["O", 0.9115, 0.2135, 0.5351], ["Ga", 0.0005, 0.769, 0.6718], ["O", 0.2394, 0.8044, 0.8871], ["O", 0.5851, 0.8631, 0.8993], ["Pr", 0.0698, 0.7591, 0.8464], ["O", 0.3363, 0.8833, 0.6746], ["Ga", 0.8132, 0.9352, 0.8401], ["Pr", 0.8007, 0.5451, 0.501], ["Pr", 0.0928, 0.591, 0.7476], ["Pr", 0.0582, 0.9915, 0.7497], ["Pr", 0.8531, 0.503, 0.6695], ["O", 0.7737, 0.3116, 0.6598], ["O", 0.5648, 0.683, 0.961], ["O", 0.8964, 0.8574, 0.8796], ["O", 0.9631, 0.9637, 0.4629], ["Pr", 0.506, 0.0022, 0.6708], ["O", 0.6832, 0.6601, 0.5989], ["O", 0.7112, 0.5741, 0.8794], ["O", 0.1293, 0.4301, 0.5256], ["O", 0.1201, 0.1398, 0.4442], ["O", 0.2074, 0.0958, 0.5554], ["O", 0.8649, 0.389, 0.443], ["Pr", 0.3824, 0.2692, 0.8073], ["O", 0.4802, 0.454, 0.4651], ["O", 0.6907, 0.2677, 0.8862], ["Ga", 0.0086, 0.5347, 0.9306], ["O", 0.7176, 0.1991, 0.4651], ["O", 0.0667, 0.0755, 0.6763], ["Pr", 0.1093, 0.2367, 0.5182], ["O", 0.011, 0.4053, 0.7041], ["O", 0.5043, 0.8895, 0.7347], ["O", 0.9039, 0.8514, 0.6397], ["O", 0.6515, 0.8774, 0.6485], ["O", 0.9965, 0.5881, 0.8787], ["O", 0.99, 0.5713, 0.4658], ["O", 0.3055, 0.6855, 0.7353], ["O", 0.2631, 0.4902, 0.6742], ["O", 0.9028, 0.3359, 0.8473], ["Pr", 0.8915, 0.2715, 0.9136], ["O", 0.8434, 0.5351, 0.9483], ["Pr", 0.9999, 0.9746, 0.9379], ["Pr", 0.3793, 0.7, 0.9185], ["O", 0.5175, 0.1296, 0.787], ["O", 0.9524, 0.6977, 0.7926], ["Pr", 0.5259, 0.5349, 0.5788], ["O", 0.4854, 0.6663, 0.8594], ["O", 0.8803, 0.9169, 0.7261], ["O", 0.4087, 0.1518, 0.8772], ["O", 0.5984, 0.1841, 0.554], ["O", 0.2444, 0.0265, 0.9413], ["O", 0.3062, 0.5139, 0.9434], ["Pr", 0.0349, 0.7722, 0.4927], ["Ga", 0.3409, 0.8407, 0.7284], ["O", 0.6608, 0.1116, 0.6951], ["O", 0.2856, 0.2892, 0.471], ["O", 0.7121, 0.8135, 0.8193], ["Pr", 0.5219, 0.2625, 0.4962], ["O", 0.9302, 0.6604, 0.542], ["O", 0.4982, 0.2796, 0.9405], ["Pr", 0.7757, 0.2872, 0.5859], ["Pr", 0.8366, 0.0234, 0.6682], ["Pr", 0.2956, 0.2853, 0.9201], ["O", 0.0613, 0.6507, 0.638], ["O", 0.9069, 0.0487, 0.8091], ["O", 0.4488, 0.3819, 0.6262]]}, "structure_after_r2scan": {"lattice_angstrom": [[11.361, 0.0, 0.0], [0.0, 11.361, 0.0], [0.0, 0.0, 33.573]], "sites_fractional": [["Ge", 0.0185, 0.0261, 0.4211], ["Ge", 0.2272, 0.2392, 0.425], ["Ge", 0.9656, 0.4925, 0.4229], ["Ge", 0.2714, 0.7607, 0.4248], ["Ge", 0.4652, 0.99, 0.4331], ["Ge", 0.767, 0.2678, 0.4244], ["Ge", 0.5264, 0.5182, 0.4219], ["Ge", 0.7356, 0.732, 0.4267], ["Ge", 0.1202, 0.3819, 0.384], ["Ge", 0.3675, 0.1229, 0.3841], ["Ge", 0.1311, 0.8771, 0.383], ["Ge", 0.3845, 0.6307, 0.3812], ["Ge", 0.6272, 0.3732, 0.3807], ["Ge", 0.878, 0.1335, 0.3804], ["Ge", 0.6188, 0.8834, 0.3895], ["Ge", 0.8661, 0.629, 0.3785], ["Ge", 0.0034, 0.2558, 0.3382], ["Ge", 0.2504, 0.0002, 0.3384], ["Ge", 0.0017, 0.7522, 0.3394], ["Ge", 0.2517, 0.5028, 0.3404], ["Ge", 0.4973, 0.2472, 0.3401], ["Ge", 0.7481, 0.0002, 0.3415], ["Ge", 0.5065, 0.7581, 0.3397], ["Ge", 0.7477, 0.4988, 0.337], ["Ge", 0.125, 0.125, 0.2961], ["Ge", 0.375, 0.375, 0.2961], ["Ge", 0.125, 0.625, 0.2961], ["Ge", 0.375, 0.875, 0.2961], ["Ge", 0.625, 0.125, 0.2961], ["Ge", 0.875, 0.375, 0.2961], ["Ge", 0.625, 0.625, 0.2961], ["Ge", 0.875, 0.875, 0.2961], ["Ge", 0.0, 0.0, 0.2538], ["Ge", 0.25, 0.25, 0.2538], ["Ge", 0.0, 0.5, 0.2538], ["Ge", 0.25, 0.75, 0.2538], ["Ge", 0.5, 0.0, 0.2538], ["Ge", 0.75, 0.25, 0.2538], ["Ge", 0.5, 0.5, 0.2538], ["Ge", 0.75, 0.75, 0.2538], ["Ge", 0.125, 0.375, 0.2115], ["Ge", 0.375, 0.125, 0.2115], ["Ge", 0.125, 0.875, 0.2115], ["Ge", 0.375, 0.625, 0.2115], ["Ge", 0.625, 0.375, 0.2115], ["Ge", 0.875, 0.125, 0.2115], ["Ge", 0.625, 0.875, 0.2115], ["Ge", 0.875, 0.625, 0.2115], ["Ge", 0.0, 0.25, 0.1692], ["Ge", 0.25, 0.0, 0.1692], ["Ge", 0.0, 0.75, 0.1692], ["Ge", 0.25, 0.5, 0.1692], ["Ge", 0.5, 0.25, 0.1692], ["Ge", 0.75, 0.0, 0.1692], ["Ge", 0.5, 0.75, 0.1692], ["Ge", 0.75, 0.5, 0.1692], ["Ge", 0.125, 0.125, 0.1269], ["Ge", 0.375, 0.375, 0.1269], ["Ge", 0.125, 0.625, 0.1269], ["Ge", 0.375, 0.875, 0.1269], ["Ge", 0.625, 0.125, 0.1269], ["Ge", 0.875, 0.375, 0.1269], ["Ge", 0.625, 0.625, 0.1269], ["Ge", 0.875, 0.875, 0.1269], ["Ge", 0.0055, 0.9907, 0.0833], ["Ge", 0.2511, 0.2486, 0.0812], ["Ge", 0.0086, 0.4931, 0.0853], ["Ge", 0.2515, 0.7453, 0.0832], ["Ge", 0.5032, 0.0002, 0.0832], ["Ge", 0.7441, 0.2548, 0.0837], ["Ge", 0.5053, 0.4972, 0.0829], ["Ge", 0.751, 0.7495, 0.0841], ["Ge", 0.1367, 0.3853, 0.0371], ["Ge", 0.3788, 0.1201, 0.0381], ["Ge", 0.1298, 0.863, 0.037], ["Ge", 0.3815, 0.6223, 0.0415], ["Ge", 0.6235, 0.3768, 0.0344], ["Ge", 0.8745, 0.1239, 0.0472], ["Ge", 0.6394, 0.8853, 0.0406], ["Ge", 0.8801, 0.617, 0.0464], ["Ge", 0.9933, 0.2503, 0.0065], ["Ge", 0.2807, 0.9678, 0.9941], ["Ge", 0.0007, 0.7208, 0.9988], ["Ge", 0.2897, 0.488, 0.991], ["Ge", 0.4909, 0.2494, 0.9921], ["Ge", 0.737, 0.0415, 0.9978], ["Ge", 0.5054, 0.7607, 0.0039], ["Ge", 0.7977, 0.4741, 0.999], ["O", 0.6963, 0.0291, 0.8536], ["Ga", 0.1161, 0.956, 0.5637], ["O", 0.6557, 0.925, 0.5389], ["Pr", 0.2885, 0.5065, 0.5029], ["O", 0.2561, 0.5669, 0.5925], ["O", 0.4791, 0.0518, 0.4804], ["Ga", 0.6062, 0.713, 0.6452], ["Pr", 0.8106, 0.0438, 0.5099], ["O", 0.1682, 0.3312, 0.6182], ["O", 0.0599, 0.389, 0.9143], ["O", 0.3402, 0.4264, 0.7668], ["O", 0.6591, 0.4194, 0.5362], ["O", 0.2725, 0.1121, 0.6556], ["O", 0.7997, 0.7541, 0.4738], ["O", 0.1004, 0.9439, 0.8167], ["O", 0.0792, 0.6152, 0.9698], ["Pr", 0.3407, 0.2061, 0.5933], ["O", 0.3918, 0.8566, 0.9781], ["Ga", 0.4934, 0.9794, 0.7743], ["Pr", 0.8434, 0.5292, 0.8289], ["O", 0.6082, 0.1204, 0.9833], ["Ga", 0.0366, 0.0885, 0.8338], ["Pr", 0.0409, 0.5275, 0.5808], ["O", 0.1943, 0.8593, 0.5276], ["Pr", 0.5876, 0.0725, 0.9089], ["O", 0.3384, 0.3377, 0.9859], ["O", 0.0048, 0.423, 0.7846], ["O", 0.9114, 0.799, 0.9649], ["O", 0.8781, 0.4385, 0.6024], ["O", 0.165, 0.5789, 0.8184], ["O", 0.7484, 0.0656, 0.5971], ["O", 0.9141, 0.6563, 0.7089], ["O", 0.4468, 0.9992, 0.5913], ["O", 0.7959, 0.0312, 0.9489], ["O", 0.344, 0.362, 0.8634], ["Ga", 0.2693, 0.4502, 0.6316], ["O", 0.4492, 0.6598, 0.644], ["Ga", 0.5994, 0.0348, 0.5754], ["Pr", 0.7935, 0.8061, 0.5786], ["Pr", 0.3638, 0.6053, 0.8016], ["O", 0.7918, 0.2527, 0.7488], ["Pr", 0.755, 0.7192, 0.9189], ["O", 0.206, 0.6848, 0.4643], ["Pr", 0.2388, 0.7137, 0.6453], ["O", 0.5794, 0.3731, 0.8153], ["Pr", 0.2965, 0.9719, 0.8396], ["O", 0.6669, 0.6204, 0.6853], ["O", 0.023, 0.1688, 0.9636], ["Pr", 0.1167, 0.2424, 0.6804], ["Pr", 0.4505, 0.5162, 0.7004], ["O", 0.9877, 0.106, 0.8853], ["O", 0.5329, 0.5954, 0.7603], ["O", 0.3744, 0.8626, 0.4493], ["O", 0.4164, 0.6639, 0.5319], ["O", 0.8728, 0.3392, 0.986], ["Pr", 0.3964, 0.8613, 0.5259], ["O", 0.9591, 0.9248, 0.5457], ["O", 0.1729, 0.1853, 0.8352], ["Ga", 0.5745, 0.785, 0.8454], ["Ga", 0.6817, 0.2545, 0.7056], ["O", 0.3887, 0.3709, 0.5443], ["Ga", 0.1661, 0.9748, 0.6604], ["O", 0.321, 0.988, 0.7669], ["O", 0.4675, 0.8683, 0.8153], ["O", 0.1597, 0.8949, 0.6124], ["Ga", 0.9446, 0.3122, 0.7496], ["O", 0.0457, 0.1834, 0.7468], ["O", 0.6464, 0.605, 0.4439], ["Pr", 0.1112, 0.3913, 0.8434], ["Pr", 0.7257, 0.198, 0.8167], ["O", 0.5747, 0.3634, 0.7249], ["Pr", 0.5548, 0.4208, 0.8838], ["Ga", 0.6167, 0.4571, 0.7684], ["Pr", 0.7484, 0.7239, 0.7461], ["O", 0.764, 0.518, 0.7661], ["O", 0.0926, 0.8424, 0.6946], ["O", 0.8927, 0.2101, 0.5349], ["Ga", 0.9721, 0.7584, 0.6708], ["O", 0.2494, 0.8064, 0.8754], ["O", 0.5816, 0.8414, 0.8975], ["Pr", 0.0646, 0.7479, 0.8455], ["O", 0.3069, 0.8872, 0.681], ["Ga", 0.8096, 0.9246, 0.8398], ["Pr", 0.7887, 0.5448, 0.5017], ["Pr", 0.0775, 0.582, 0.7478], ["Pr", 0.01, 0.9786, 0.7476], ["Pr", 0.8378, 0.4953, 0.6676], ["O", 0.7538, 0.305, 0.6592], ["O", 0.5754, 0.6924, 0.9635], ["O", 0.8976, 0.856, 0.88], ["O", 0.9528, 0.9639, 0.4635], ["Pr", 0.4778, 0.9927, 0.6657], ["O", 0.6625, 0.6536, 0.5963], ["O", 0.7041, 0.5584, 0.8796], ["O", 0.1138, 0.4258, 0.5259], ["O", 0.1097, 0.1405, 0.4442], ["O", 0.1807, 0.1086, 0.5581], ["O", 0.8563, 0.3888, 0.4449], ["Pr", 0.3862, 0.2673, 0.8022], ["O", 0.4634, 0.4531, 0.4637], ["O", 0.6801, 0.2548, 0.8867], ["Ga", 0.9995, 0.5317, 0.9308], ["O", 0.7083, 0.1972, 0.4664], ["O", 0.0255, 0.0632, 0.6729], ["Pr", 0.0876, 0.2348, 0.5148], ["O", 0.9892, 0.3985, 0.7038], ["O", 0.5034, 0.884, 0.7298], ["O", 0.8729, 0.8373, 0.6386], ["O", 0.6305, 0.8735, 0.6439], ["O", 0.9683, 0.6036, 0.8832], ["O", 0.9783, 0.5727, 0.4669], ["O", 0.2775, 0.709, 0.7478], ["O", 0.2479, 0.5239, 0.6806], ["O", 0.8949, 0.331, 0.8475], ["Pr", 0.8823, 0.2631, 0.9123], ["O", 0.8352, 0.5368, 0.9516], ["Pr", 0.9982, 0.9742, 0.936], ["Pr", 0.3938, 0.7258, 0.9159], ["O", 0.5384, 0.125, 0.7888], ["O", 0.9481, 0.6894, 0.7914], ["Pr", 0.4911, 0.5353, 0.5802], ["O", 0.4822, 0.647, 0.8583], ["O", 0.836, 0.9086, 0.7256], ["O", 0.3973, 0.101, 0.8809], ["O", 0.565, 0.1908, 0.5616], ["O", 0.22, 0.017, 0.9492], ["O", 0.3258, 0.5497, 0.9448], ["Pr", 0.0204, 0.7749, 0.4937], ["Ga", 0.3351, 0.8523, 0.7344], ["O", 0.6263, 0.1097, 0.6905], ["O", 0.2692, 0.2937, 0.4715], ["O", 0.7202, 0.7919, 0.8196], ["Pr", 0.5228, 0.2779, 0.5012], ["O", 0.914, 0.6603, 0.5426], ["O", 0.4856, 0.2552, 0.9384], ["Pr", 0.7577, 0.2825, 0.585], ["Pr", 0.8006, 0.0108, 0.6654], ["Pr", 0.2868, 0.2322, 0.9167], ["O", 0.0398, 0.6425, 0.6387], ["O", 0.8916, 0.0439, 0.8081], ["O", 0.4211, 0.3902, 0.6322]]}, "definitions": "The barrier for holes is the channel's valence edge less the insulator's, and that for electrons is the insulator's conduction edge less the channel's. By our own rule, the glass's valence edge passes over one filled level for every 20 anions, which in oxides usually puts it 0.2 to 0.7 eV under the highest, and with nitrogen can put it further. Its conduction edge passes over up to as many empty levels that are spread over fewer than ten atoms.", "run_times": ["r²SCAN and HSE06 on the channel's crystal in our DFT code (8 atoms): 44 s on 16 vCPUs (Intel Xeon).", "melt, quench and vibrations of the glass with PET-MAD, 6 runs (100 atoms): 1,234 to 2,004 s each on 4 vCPUs (AMD EPYC, Intel Xeon).", "r²SCAN relaxation of the glass in our DFT code, 6 runs (100 atoms): 270 to 1,003 s each on 16 vCPUs (AMD EPYC, Intel Xeon).", "levels of the glass in our DFT code, once with HSE06 and twice with dielectric-dependent PBE0, 6 runs (100 atoms): 258 to 734 s each on 16 vCPUs (AMD EPYC, Intel Xeon).", "melt and quench of the insulator on the channel with PET-MAD, 10 runs (229 atoms): 833 to 2,059 s each on 16 vCPUs (AMD EPYC, Intel Xeon).", "r²SCAN relaxation of the stack in our DFT code, 10 runs (229 atoms): 389 to 681 s each on 16 vCPUs (AMD EPYC, Intel Xeon)."]}